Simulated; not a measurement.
{"formula": "Sc3AsTe2", "space_group": "C2/c", "property": "orbital make-up of the electronic states", "method": {"name": "r²SCAN, with Löwdin's projections of the states", "program": "our DFT code", "known_error": "In our tests on 61 crystals, our DFT code and VASP agreed within 0.05 eV on a centre and 1 point on a share nine times in ten, but another choice of orbitals often changes a share by 10 to 60% of itself, and typically moves a centre by 0.1 eV, or by 0.3 for an early metal's d and 0.7 for a metal's p."}, "notes": ["Our DFT code projects the states on free atoms' orbitals, made orthogonal by Löwdin's method, and our own script averages over energy, so counts and shares are approximate.", "A shell's centre is the mean energy of the middle 80% of its filled states, over all its element's atoms, and its marks are the means around their 10% and 90% points. Its count includes its share of the bonds, so a formally empty shell has one too.", "Energies are from the Fermi level, and states are counted down to −17 eV. A shell may have gaps between its marks, so its centre is a mean and needn't be a level. Weight in a distant band can pull a mark far out, and the centre too.", "Densities of states are of both spins, and are converged to about 5%, except beside narrow peaks and in dips. Those at the Fermi level are averaged over about 0.1 eV, so beside a steep edge they take in its tail.", "The rest of the states lies in shells that aren't named, such as most elements' outer s, or in no orbital, as between the atoms. Most metals' empty p shells aren't projected on, so their neighbours' counts and shares take in part of that weight.", "The d shell of Sc is wide enough to take in part of the neighbours' states, so its weight in the filled states and at the Fermi level can be too high.", "These states are calculated without spin–orbit coupling, which would split Te 5p."], "values": {"filled_shells": {"Sc 3d": {"electrons_per_atom": 1.9, "centre_eV": -2.85, "lower_mark_eV": null, "upper_mark_eV": -0.2}, "As 4s": {"electrons_per_atom": 1.6, "centre_eV": -11.6, "lower_mark_eV": -11.8, "upper_mark_eV": -11.0}, "As 4p": {"electrons_per_atom": 4.1, "centre_eV": -3.49, "lower_mark_eV": -5.3, "upper_mark_eV": -2.6}, "Te 5s": {"electrons_per_atom": 1.7, "centre_eV": -12.68, "lower_mark_eV": -13.2, "upper_mark_eV": -11.7}, "Te 5p": {"electrons_per_atom": 4.7, "centre_eV": -4.32, "lower_mark_eV": -5.8, "upper_mark_eV": -2.8}}, "states_at_the_fermi_level_per_eV_per_atom": 0.59, "mean_states_per_eV_per_atom_in_ranges_from_the_fermi_level": {"−1.5 to 0 eV": 0.22, "−0.3 to 0 eV": 0.51, "0 to 0.3 eV": 0.53, "0 to 1.5 eV": 1.31}, "shares_at_the_fermi_level_percent": {"Sc 3d": 89, "Te 5p": 4, "As 4p": 1, "the rest": 6}, "states_at_the_fermi_level_per_eV_per_atom_of_its_element": {"Sc 3d": 1.05, "As 4s": 0.003, "As 4p": 0.05, "Te 5s": 0.005, "Te 5p": 0.065}}, "structure": {"cell": {"a": 7.12, "b": 12.177, "c": 7.008, "beta": 109.81}, "sites": [["Sc", "4c", 0.25, 0.25, 0], ["Sc", "8f", 0.2081, 0.071, 0.4939], ["As", "4e", 0, 0.9091, 0.25], ["Te", "4e", 0, 0.259, 0.25], ["Te", "4e", 0, 0.5802, 0.25]], "relaxed_in": "r²SCAN", "starting_structure": "a calculated one from the Alexandria database"}, "ground_state": {"method": "r²SCAN", "program": "our DFT code", "energy_above_hull_meV_per_atom": 60, "magnetic_order": "none"}, "notes_on_the_results": {"notes": ["Part of Sc 3d lies far down, among the s bands, which pull its lower mark down to −7.6 eV, so that isn't given as a value.", "Within 1.5 eV of the Fermi level the density of states, per eV and atom and averaged over about 0.1 eV, is highest (2.57) at the upper end of that range. Within 1.5 eV of the Fermi level it is lowest (0.004) at −1.40 eV.", "The remaining notes are on the crystal's structure and ground state.", "Another structure of this formula, one from Alexandria in space group C2/m, lies 19 meV per atom below the crystal."]}, "run_times": {"this_property": ["Our DFT code, r²SCAN single point with density of states (12 atoms, 6×6×6 k-mesh, 1,210-point k-mesh for the density of states): 57 s on 16 vCPUs (AMD EPYC)."]}}